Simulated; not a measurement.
{"formula": "ZrNBr", "space_group": "Pmmn", "property": "one free layer's structure and bands, and the energy to peel it off the crystal", "method": {"name": "r²SCAN+rVV10, with HSE06 for the gap that is marked so", "program": "dft", "known_error": "In our tests its exfoliation energies lay within the wide scatter of measurements for three crystals and 35% under the one measurement for a fourth, the gaps of 11 monolayers were on average a fifth narrower than tunnelling spectra give on a substrate (which itself narrows them), and the ionisation energies of three dichalcogenides were within 0.15 eV of the usual values on a substrate, so that with the narrow gaps their affinities came out 0.4 to 0.6 eV too large, while wide-gap BN's ionisation energy was 1.5 eV too small. Those tests were all without HSE06."}, "notes": ["The layer's values leave out spin–orbit coupling.", "The shortest contact between the crystal's layers is Br–Br.", "The layer was relaxed with about 14 Å of vacuum between its images, keeping its symmetry, and wasn't tested for distortions or unstable vibrations. Its cell is converged to about 0.3% by its stress, with any steps made between relaxations in fixed cells.", "The space group and the ground state are the bulk crystal's, as are the sizes of the errors in the later notes, though their warnings about the method hold for the layer too.", "The remaining notes are on the crystal's structure and ground state.", "A real form can lie above another if it is made at high pressure or temperature. DFT can also misrank two forms, as r²SCAN puts rutile above anatase, and hcp Co above bcc.", "The gap in r²SCAN+rVV10 is typically 20 to 30% too narrow, by our tests."], "caution": "Some of these results are doubtful; see the notes after them.", "structure": {"free_layer": {"layer_group_in_its_standard_setting": "pmmn", "cell": {"a": 3.611, "b": 4.103, "gamma": 90.0}, "columns": ["element", "x", "y", "height_Å"], "atoms": [["Zr", 0.75, 0.75, -0.886], ["Zr", 0.25, 0.25, 0.886], ["N", 0.75, 0.25, -0.277], ["N", 0.25, 0.75, 0.277], ["Br", 0.25, 0.75, -2.973], ["Br", 0.75, 0.25, 2.973]], "relaxed_in": "r²SCAN+rVV10"}, "bulk_crystal": {"origin_choice": 2, "cell": {"a": 3.611, "b": 4.103, "c": 8.701}, "sites": [["Zr", "2a", 0.25, 0.25, 0.1017], ["N", "2b", 0.25, 0.75, 0.032], ["Br", "2b", 0.25, 0.75, 0.6586]], "relaxed_in": "r²SCAN+rVV10", "starting_structure": "a measured one from the Crystallography Open Database"}}, "values": {"exfoliation_energy_meV_per_Å2": 14.3, "exfoliation_energy_meV_per_atom": 35, "layer_band_gap_eV": 2.24, "layer_gap_is_direct": true, "layer_valence_top_at": "Γ", "layer_conduction_bottom_at": "Γ", "layer_band_gap_hse06_eV": 2.91, "layer_ionisation_energy_eV": 6.71, "layer_electron_affinity_eV": 4.48, "layer_magnetic_order": "none", "layer_thickness_between_outermost_nuclei_Å": 5.95, "layer_strain_when_freed_percent": 0.0, "layer_spacing_in_the_crystal_Å": 8.7, "shortest_contact_between_layers_Å": 3.88}, "ground_state": {"method": "r²SCAN+rVV10", "program": "dft", "energy_above_hull_meV_per_atom": 43, "magnetic_order": "none"}, "notes_on_the_results": {"notes": ["Where the edges lie is less sure than the gap, since other valleys may come close.", "In HSE06, by the DFT code, at the same positions and without spin–orbit coupling, the layer's gap is 2.91 eV, direct or nearly so. The crystal's gap in HSE06 is 2.88 eV.", "The remaining notes are on the crystal's structure and ground state.", "The crystal lies 43 meV per atom above another structure of this formula, one from the Materials Project in space group R-3m."]}, "run_times": {"this_property": ["r²SCAN+rVV10 single point, 5 runs (6 atoms): from 6 s (42 k-points, cell with vacuum) to 10 s (168 k-points) on 4 vCPUs (AMD EPYC), summing to 38 s.", "r²SCAN+rVV10 relaxation in a fixed cell, 3 runs (6 atoms, 42 k-points, cell with vacuum): from 10 s to 14 s (both of those: 4 steps) on 4 vCPUs (AMD EPYC), summing to 35 s.", "r²SCAN+rVV10 single point with band energies, 2 runs (6 atoms, 42 k-points, cell with vacuum): 7 s (bands at 9 k-points) and 11 s (bands at 61 k-points) on 4 vCPUs (AMD EPYC).", "HSE06 single point with band energies (6 atoms, 42 k-points, bands at 2 k-points): 11 s on 16 vCPUs (AMD EPYC).", "HSE06 single point with band energies (6 atoms, 108 k-points, bands at 1 k-point): 9 s on 16 vCPUs (AMD EPYC).", "Together these used 11 vCPU-minutes."]}}